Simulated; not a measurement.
{"material": "amorphous Sn₇Te₆₂S₃₁", "family": "selector and phase-change alloys", "design": {"base": "Te", "second": "Sn", "second_percent": 7, "third": "S", "third_percent": 31, "fourth": null, "fourth_percent": 0}, "nominal_atomic_percent": {"S": 31.0, "Sn": 7.0, "Te": 62.0}, "method": "One cell of this glass, which learned potentials quenched from the melt and DFT then relaxed. One cell's values scatter about the glass's. The melts were cooled under a load, which was chosen to bring six trial glasses near their measured densities. So fast a quench leaves more disorder than a real glass has, and the composition may really crystallise or unmix. VASP then calculated the cells in r²SCAN+rVV10 at one k-point, without spin. A cell counts as relaxed if no force is over 0.15 eV/Å. A learned potential proposes how the ions follow a strain or a field, and directions in which it slides are pinned. That can leave one cell's modulus a fifth too high. The moduli are Voigt's averages, an upper bound. Neighbours are counted within 0.4 Å of the sum of their covalent radii but not across four-membered rings, and their means are over the atoms. The mean bond length averages each kind of bond's median. The formation energy is from the elements' crystals and molecules, whose runs had their own cutoff and k-meshes, with no correction. The electrons' responses are plain r²SCAN's. The spectrum is of independent electrons on a finer mesh, with the empty bands raised by HSE06's shift. Tauc's line is fitted where α is 100,000 to 400,000 per cm. The index is at 1550 nm, from that spectrum alone. The index leaves out the defects' absorption, below the Tauc gap or under 0.25 eV in r²SCAN. A nearly gapless cell's index can be a fifth from the others'.", "check_against_measurements": {"summary": "Against measurements on chalcogenide films and glasses, this method's mean error, and its root-mean-square error in a change, were: density 3% low and 4% (32 cases, and 1 with no value); Young's modulus 14% low and 20% (32 cases); index 7% high and 11% (18 cases); dielectric constant κ 4% high and 24% (8 cases, and 2 with no value); Tauc gap 22% low and 29% (27 cases). Over amorphous materials of all sorts, they were 1% high and 2% for 50 bond lengths, and 1% high and 13% for 53 coordination numbers. Between like materials the Tauc gap did no better than predicting no change. There were too few cases to judge dielectric constant κ. No formation energy or thermal conductivity was compared.", "properties": {"density": {"bar": "met", "least_change_taken_as_resolved": "10%"}, "Young's modulus": {"bar": "missed, with an error in a change of 20%, against a bar of 13% and 44% for predicting no change", "least_change_taken_as_resolved": "22%"}, "refractive index": {"bar": "missed, with an error in a change of 11%, against a bar of 3.5% and 22% for predicting no change", "least_change_taken_as_resolved": "13%"}, "mean bond length": {"bar": "missed, with an error in a change of 2.7% among films, against a bar of 2% and 22% for predicting no change", "least_change_taken_as_resolved": "4%"}, "mean coordination number": {"bar": "missed, with an error in a change of 13% (15% among films), against a bar of 10% and 69% for predicting no change", "least_change_taken_as_resolved": "17%"}}, "failed": {"Tauc gap, between like materials": "an error in a change of 29%, against a bar of 9% and 24% for predicting no change"}}, "atoms_in_the_cell": {"S": 31, "Sn": 7, "Te": 62}, "density_g_per_cm3": 5.065, "youngs_modulus_gpa": 22.267, "mean_coordination": 2.52, "mean_bond_length_angstrom": 2.679, "formation_energy_ev_per_atom": 0.037, "refractive_index": 4.232, "tauc_gap_ev": 0.732, "bulk_modulus_gpa": 15.72, "shear_modulus_gpa": 8.809, "hse06_gap_between_levels_at_gamma_ev": 0.505, "failures": ["It gave no response to a field. Its gap in r²SCAN is under 0.25 eV, which is too narrow for a finite field."], "structure_from_the_learned_potential": {"cubic_cell_side_angstrom": 14.558, "positions_angstrom": {"S": [[9.593, 12.314, 9.979], [12.175, 8.178, 1.941], [3.403, 5.811, 10.246], [4.148, 12.002, 4.6], [14.371, 6.582, 6.234], [5.464, 8.209, 5.868], [3.284, 9.832, 9.504], [10.796, 1.54, 0.641], [0.234, 10.319, 7.787], [9.117, 1.072, 12.184], [14.243, 5.544, 2.84], [8.874, 8.25, 3.696], [11.346, 5.815, 4.543], [11.93, 9.253, 5.682], [0.057, 7.26, 9.55], [6.197, 1.736, 7.003], [11.629, 9.736, 9.304], [4.391, 14.353, 9.513], [6.177, 1.99, 2.716], [10.5, 12.355, 13.721], [5.791, 2.363, 12.542], [13.579, 2.933, 5.4], [0.287, 0.261, 2.217], [13.835, 2.464, 14.046], [0.659, 8.943, 3.751], [14.156, 13.65, 0.722], [5.32, 5.093, 10.416], [8.113, 5.785, 5.664], [11.188, 6.64, 7.972], [10.75, 13.129, 2.97], [7.413, 14.041, 0.585]], "Sn": [[9.839, 13.875, 0.947], [8.918, 13.224, 12.109], [13.153, 7.538, 4.173], [13.158, 8.337, 7.752], [0.949, 9.473, 10.067], [12.488, 4.887, 6.633], [9.921, 7.561, 5.888]], "Te": [[6.36, 12.375, 12.629], [2.413, 13.603, 3.17], [3.483, 7.227, 1.536], [1.215, 3.604, 0.342], [4.446, 2.146, 8.619], [9.526, 14.338, 8.559], [8.315, 9.035, 8.057], [6.52, 12.818, 2.489], [4.253, 9.514, 3.041], [12.65, 0.314, 11.597], [5.649, 7.139, 8.055], [11.948, 8.553, 13.029], [8.535, 3.579, 0.725], [5.119, 14.307, 5.904], [7.239, 1.776, 10.727], [11.811, 2.035, 2.854], [7.909, 4.839, 7.817], [13.42, 3.912, 9.371], [2.204, 12.565, 12.076], [0.459, 0.345, 13.235], [4.638, 4.862, 14.264], [12.682, 6.255, 11.502], [10.862, 3.116, 9.954], [6.714, 5.504, 1.677], [1.832, 2.133, 10.88], [1.573, 14.325, 5.768], [9.276, 9.252, 12.125], [3.031, 11.619, 0.228], [12.899, 10.71, 11.03], [8.794, 7.097, 10.389], [13.438, 13.535, 5.538], [1.766, 13.843, 9.39], [3.031, 8.561, 5.5], [13.1, 1.246, 7.116], [9.544, 3.037, 4.107], [4.298, 9.138, 11.658], [0.001, 11.21, 3.361], [1.524, 8.236, 12.703], [9.777, 12.941, 6.241], [11.855, 10.541, 2.089], [4.087, 0.504, 12.388], [3.089, 1.071, 0.338], [4.909, 4.918, 4.791], [6.638, 10.452, 10.634], [6.558, 6.166, 12.283], [4.129, 2.35, 3.908], [2.453, 11.228, 6.286], [7.51, 11.188, 6.176], [3.677, 5.158, 7.32], [2.21, 5.601, 3.523], [13.404, 13.297, 9.501], [0.797, 10.051, 0.086], [7.858, 7.701, 0.233], [10.51, 4.888, 12.676], [10.86, 5.125, 0.875], [7.847, 0.667, 3.935], [5.878, 12.637, 8.014], [10.047, 2.95, 7.202], [5.509, 9.311, 0.134], [14.069, 6.027, 0.457], [9.305, 10.577, 3.287], [2.255, 4.625, 12.266]]}}, "structure_relaxed_by_dft": {"cubic_cell_side_angstrom": 14.724, "positions_angstrom": {"S": [[9.855, 12.595, 9.961], [12.15, 8.332, 2.01], [3.689, 5.699, 10.68], [4.572, 11.872, 4.183], [14.345, 6.644, 6.302], [5.298, 8.065, 6.109], [3.494, 9.362, 9.622], [10.915, 1.798, 0.692], [0.344, 10.623, 7.949], [9.206, 1.306, 12.07], [14.27, 5.593, 2.936], [8.95, 8.497, 3.794], [11.332, 6.028, 4.555], [12.022, 9.39, 5.798], [14.712, 7.58, 9.607], [6.13, 1.677, 7.124], [11.858, 10.093, 9.222], [4.446, 14.548, 9.765], [6.38, 2.332, 2.791], [10.848, 12.901, 13.691], [5.774, 2.276, 12.665], [13.71, 3.119, 5.325], [0.05, 14.254, 2.189], [14.226, 2.058, 14.473], [0.521, 9.093, 3.848], [14.312, 13.273, 0.493], [5.66, 5.144, 10.678], [8.119, 5.934, 5.692], [11.172, 6.738, 8.06], [10.844, 13.323, 2.789], [7.575, 14.585, 0.336]], "Sn": [[9.974, 14.248, 0.817], [9.202, 13.588, 12.056], [13.202, 7.687, 4.207], [13.14, 8.355, 7.854], [1.097, 9.784, 10.312], [12.422, 4.942, 6.614], [9.939, 7.722, 5.974]], "Te": [[6.754, 12.642, 12.929], [2.292, 13.171, 3.199], [3.133, 6.944, 1.629], [1.512, 3.148, 0.545], [4.407, 2.187, 8.787], [9.533, 14.436, 8.345], [8.301, 9.177, 8.006], [6.443, 13.354, 2.189], [4.359, 9.666, 3.159], [12.944, 0.792, 11.501], [5.819, 7.006, 8.321], [12.176, 8.674, 12.986], [8.759, 3.8, 1.045], [5.132, 14.441, 6.107], [7.225, 1.915, 10.784], [11.966, 2.266, 2.907], [7.928, 4.852, 7.783], [13.648, 4.081, 9.277], [2.063, 12.464, 11.723], [0.436, 0.007, 13.383], [4.885, 5.174, 0.375], [12.943, 6.252, 11.407], [11.316, 2.823, 10.063], [7.188, 6.036, 1.927], [2.054, 2.135, 11.279], [1.422, 14.687, 5.389], [9.422, 9.494, 12.18], [2.708, 11.647, 0.092], [12.983, 10.791, 11.182], [8.881, 7.175, 10.8], [13.476, 13.849, 5.55], [1.624, 14.093, 9.434], [2.909, 8.504, 5.852], [13.645, 1.425, 7.134], [9.603, 3.252, 4.137], [4.461, 9.269, 11.808], [14.486, 11.319, 3.325], [1.55, 8.173, 12.765], [9.634, 12.777, 6.19], [11.807, 10.7, 2.001], [4.151, 0.436, 12.585], [3.44, 1.094, 0.584], [4.762, 4.904, 5.039], [6.755, 10.692, 10.858], [6.951, 6.322, 12.694], [4.233, 2.362, 3.928], [2.398, 11.08, 6.792], [7.27, 11.171, 6.303], [3.676, 5.107, 7.686], [2.079, 5.544, 3.789], [13.503, 13.683, 9.515], [0.679, 9.746, 0.087], [8.326, 7.884, 0.117], [11.08, 4.459, 12.735], [11.1, 5.546, 0.628], [7.879, 0.657, 3.715], [5.817, 12.785, 8.273], [10.186, 2.944, 6.947], [5.025, 10.17, 0.455], [14.127, 5.744, 0.544], [9.352, 10.812, 3.341], [2.604, 4.487, 12.689]]}}, "run_times": ["melt and quench on a learned NEP in LAMMPS, and an anneal on PET-MAD-S 1.6, 6 runs (100 atoms): 1,068 to 1,328 s each on 4 vCPUs (AMD EPYC).", "r²SCAN+rVV10 relaxation in VASP, 6 runs (100 atoms): 1,024 to 2,217 s each on 16 vCPUs (AMD EPYC, Intel Xeon).", "a step, with no result, 4 runs: 135 to 4,062 s each on 16 vCPUs (AMD EPYC, Intel Xeon).", "r²SCAN+rVV10 elastic constants in VASP, 6 runs (100 atoms): 1,662 to 2,381 s each on 16 vCPUs (AMD EPYC, Intel Xeon).", "HSE06 levels in VASP, 4 runs (100 atoms): 150 to 346 s each on 16 vCPUs (AMD EPYC).", "r²SCAN optical spectrum in VASP, 4 runs (100 atoms): 559 to 859 s each on 16 vCPUs (AMD EPYC, Intel Xeon)."]}